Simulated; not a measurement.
{"series": "H in the O vacancy → the vacancy + H on a nearby anion, in a cell of charge +1, at the vacancy that O75 leaves in a stack of amorphous Al₂O₃ on amorphous InGa₃Zn₂O₈, and in stacks made from the same glass, by the channel's share of In among In and Ga", "what_changes": "the channel's share of In among In and Ga, and with it the glass's own bonds and built-in field, as it rearranged when its cations were replaced. So a change between members is partly an accident of this small cell, and needn't have the sign of the mean over a film", "about": "These values are gathered from the members' own records, and the series may have further members that aren't given here. A pair of members is compared in the methods that have both. The methods disagree on it if two put it in opposite orders, each by more than any stated margin, and it's otherwise too close to tell if one is within that margin. Signs are counted likewise. A percentage is null where the mean size is within the margin. Agreement between methods doesn't show that they're right.", "quantities": [{"quantity": "the barrier from the start, in eV", "methods_and_checks": ["Plane-wave PAW DFT, with waves that fade out about a cutoff of 510 eV and end at 561, the one k-point (¼, ¼, ¼) and 0.01 eV of Gaussian smearing. A learned potential proposed each route, and r²SCAN and HSE06 each relaxed its ends and its elastic band, unless a member's note says otherwise. The other hybrids are single points on HSE06's path, and the other functionals on r²SCAN's. Each member has its own lowest route, so the partner atoms can differ, as well as what the series changes. A route has a start and an end. Each is this route's own local minimum, with the reactants or the products side by side, and their lowest form can lie well under it. Against 10 measured activation energies of H₂'s reaction with dangling bonds and of the H's loss, with zero-point terms, HSE06 was 0.35 eV off on average (16% of their size). That missed our marks, but beat predicting no change between like cases. The others' mean misses were: HISS 0.36 eV (17%), r²SCAN 0.39 eV (18%). At the Si and Ge of a channel, its barriers counted from H₂ in the gas were on average 0.33 eV too low (21%), and its energies to free an H atom 0.48 eV too high (18%). Some of the measured barriers count from H₂ dissolved in the oxide, which could move that first error by 0.1 eV (6%) either way. Those are all in Si, SiGe, SiC or SiO₂, and no other material's, passivant's or step's energy was checked."], "members": [{"member": "25%: a vacancy of O, with amorphous InGa₃Zn₂O₈", "note": "The two paths differ in whether Zn56–H271 and Ga29–O261 change, so some of the functionals' spread may come from that.", "HSE06": 0.74, "HISS": 1.01, "r²SCAN": 0.73}, {"member": "50%: a vacancy of O, with amorphous InGaZnO₄", "note": "In HSE06 the program warned that an end may lie above its minimum, which would make the barrier from it too low. In HSE06 and r²SCAN an atom over 5 Å away moves by over 0.4 Å between the ends, so the energies may include a change in the stack itself. In HSE06 the path dips at least 0.07 eV under its start on that side of the top, so the barrier from that dip is higher. The two paths differ in whether Ga17–O238, In23–O232, Zn60–O129 and In33–O242 change, so some of the functionals' spread may come from that.", "HSE06": 0.96, "HISS": 1.22, "r²SCAN": 0.89}, {"member": "75%: a vacancy of O, with amorphous In₃GaZn₂O₈", "note": "In r²SCAN another route's end, with the products placed otherwise, lies 0.54 eV under this one's, so the barrier from there is that much higher.", "r²SCAN": 0.6}]}, {"quantity": "the reverse barrier, in eV", "methods_and_checks": ["Plane-wave PAW DFT, with waves that fade out about a cutoff of 510 eV and end at 561, the one k-point (¼, ¼, ¼) and 0.01 eV of Gaussian smearing. A learned potential proposed each route, and r²SCAN and HSE06 each relaxed its ends and its elastic band, unless a member's note says otherwise. The other hybrids are single points on HSE06's path, and the other functionals on r²SCAN's. Each member has its own lowest route, so the partner atoms can differ, as well as what the series changes. A route has a start and an end. Each is this route's own local minimum, with the reactants or the products side by side, and their lowest form can lie well under it. Against 10 measured activation energies of H₂'s reaction with dangling bonds and of the H's loss, with zero-point terms, HSE06 was 0.35 eV off on average (16% of their size). That missed our marks, but beat predicting no change between like cases. The others' mean misses were: HISS 0.36 eV (17%), r²SCAN 0.39 eV (18%). At the Si and Ge of a channel, its barriers counted from H₂ in the gas were on average 0.33 eV too low (21%), and its energies to free an H atom 0.48 eV too high (18%). Some of the measured barriers count from H₂ dissolved in the oxide, which could move that first error by 0.1 eV (6%) either way. Those are all in Si, SiGe, SiC or SiO₂, and no other material's, passivant's or step's energy was checked."], "members": [{"member": "25%: a vacancy of O, with amorphous InGa₃Zn₂O₈", "note": "The two paths differ in whether Zn56–H271 and Ga29–O261 change, so some of the functionals' spread may come from that.", "HSE06": 0.68, "HISS": 0.58, "r²SCAN": 0.73}, {"member": "75%: a vacancy of O, with amorphous In₃GaZn₂O₈", "note": "In r²SCAN another route's end, with the products placed otherwise, lies 0.54 eV under this one's, so the barrier from there is that much higher.", "HSE06": 0.4, "HISS": 0.32, "r²SCAN": 0.37}], "agreement": {"margin": 0.05, "all methods": {"on_each_member's_sign": {"agree": 2, "disagree": 0}, "on_each_pair's_order": {"agree": 1, "disagree": 0}}, "HISS against HSE06": {"on_each_member's_sign": {"agree": 2, "disagree": 0}, "on_each_pair's_order": {"agree": 1, "disagree": 0}, "mean_difference": -0.09, "mean_absolute_difference_as_percent_of_the_mean_size": 16.7, "mean_absolute_difference_in_changes_between_members_as_percent_of_their_mean_size": 7.1}, "r²SCAN against HSE06": {"on_each_member's_sign": {"agree": 2, "disagree": 0}, "on_each_pair's_order": {"agree": 1, "disagree": 0}, "mean_difference": 0.01, "mean_absolute_difference_as_percent_of_the_mean_size": 7.4, "mean_absolute_difference_in_changes_between_members_as_percent_of_their_mean_size": 28.6}}}, {"quantity": "the reaction energy, in eV", "methods_and_checks": ["Plane-wave PAW DFT, with waves that fade out about a cutoff of 510 eV and end at 561, the one k-point (¼, ¼, ¼) and 0.01 eV of Gaussian smearing. A learned potential proposed each route, and r²SCAN and HSE06 each relaxed its ends and its elastic band, unless a member's note says otherwise. The other hybrids are single points on HSE06's path, and the other functionals on r²SCAN's. Each member has its own lowest route, so the partner atoms can differ, as well as what the series changes. A route has a start and an end. Each is this route's own local minimum, with the reactants or the products side by side, and their lowest form can lie well under it. Against 10 measured activation energies of H₂'s reaction with dangling bonds and of the H's loss, with zero-point terms, HSE06 was 0.35 eV off on average (16% of their size). That missed our marks, but beat predicting no change between like cases. The others' mean misses were: HISS 0.36 eV (17%), r²SCAN 0.39 eV (18%). At the Si and Ge of a channel, its barriers counted from H₂ in the gas were on average 0.33 eV too low (21%), and its energies to free an H atom 0.48 eV too high (18%). Some of the measured barriers count from H₂ dissolved in the oxide, which could move that first error by 0.1 eV (6%) either way. Those are all in Si, SiGe, SiC or SiO₂, and no other material's, passivant's or step's energy was checked."], "members": [{"member": "25%: a vacancy of O, with amorphous InGa₃Zn₂O₈", "note": "The two paths differ in whether Zn56–H271 and Ga29–O261 change, so some of the functionals' spread may come from that.", "HSE06": 0.06, "HISS": 0.42, "r²SCAN": -0.01}, {"member": "75%: a vacancy of O, with amorphous In₃GaZn₂O₈", "note": "In r²SCAN another route's end, with the products placed otherwise, lies 0.54 eV under this one's, so the barrier from there is that much higher.", "HSE06": 0.09, "HISS": 0.24, "r²SCAN": 0.23}], "agreement": {"margin": 0.05, "all methods": {"on_each_member's_sign": {"agree": 1, "disagree": 0, "too_close_to_tell": 1}, "on_each_pair's_order": {"agree": 0, "disagree": 1}}, "HISS against HSE06": {"on_each_member's_sign": {"agree": 2, "disagree": 0}, "on_each_pair's_order": {"agree": 0, "disagree": 0, "too_close_to_tell": 1}, "mean_difference": 0.255, "mean_absolute_difference_as_percent_of_the_mean_size": 340.0, "mean_absolute_difference_in_changes_between_members_as_percent_of_their_mean_size": null}, "r²SCAN against HSE06": {"on_each_member's_sign": {"agree": 1, "disagree": 0, "too_close_to_tell": 1}, "on_each_pair's_order": {"agree": 0, "disagree": 0, "too_close_to_tell": 1}, "mean_difference": 0.035, "mean_absolute_difference_as_percent_of_the_mean_size": 140.0, "mean_absolute_difference_in_changes_between_members_as_percent_of_their_mean_size": null}}}]}